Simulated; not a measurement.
{"formula": "Ce2CdN2Se2", "space_group": "P4_2/nmc", "property": "orbital make-up of the electronic states", "method": {"name": "r²SCAN, with Löwdin's projections of the states", "program": "our DFT code", "known_error": "In our tests on 61 crystals, our DFT code and VASP agreed within 0.05 eV on a centre and 1 point on a share nine times in ten, but another choice of orbitals often changes a share by 10 to 60% of itself, and typically moves a centre by 0.1 eV, or by 0.3 for an early metal's d and 0.7 for a metal's p."}, "notes": ["Our DFT code projects the states on free atoms' orbitals, made orthogonal by Löwdin's method, and our own script averages over energy, so counts and shares are approximate.", "A shell's centre is the mean energy of the middle 80% of its filled states, over all its element's atoms, and its marks are the means around their 10% and 90% points. Its count includes its share of the bonds, so a formally empty shell has one too.", "What a shell has below the lowest energy that is counted, as in the 2s bands of N, O and F, is left out, so its count can be short.", "In our tests against measurement (in arXiv:1505.05245 and arXiv:2007.11150), r²SCAN put the d states of Zn and Cd 1.6 to 3.2 eV too high.", "Energies are from the valence-band top, and states are counted down to −12 eV, or −17 for Cd 4d. A shell may have gaps between its marks, so its centre is a mean and needn't be a level. Weight in a distant band can pull a mark far out, and the centre too.", "The shares of the highest filled and the lowest empty state are means over any states that are degenerate with them. Those within 0.3 eV can differ, since a flatter band nearby can outweigh that state.", "The rest of the states lies in shells that aren't named, such as most elements' outer s, or in no orbital, as between the atoms. Most metals' empty p shells aren't projected on, so their neighbours' counts and shares take in part of that weight.", "The d shell of Ce is wide enough to take in part of the neighbours' states, so its weight in the filled states can be too high.", "These states are calculated without spin–orbit coupling, which would split Ce 4f and Se 4p."], "values": {"filled_shells": {"Ce 5d": {"electrons_per_atom": 1.8, "centre_eV": -2.74, "lower_mark_eV": -7.9, "upper_mark_eV": -1.4}, "Ce 4f": {"electrons_per_atom": 1.0, "centre_eV": -1.25, "lower_mark_eV": -2.6, "upper_mark_eV": -0.5}, "Cd 4d": {"electrons_per_atom": 10.0, "centre_eV": -8.33, "lower_mark_eV": -8.5, "upper_mark_eV": -8.2}, "N 2p": {"electrons_per_atom": 3.6, "centre_eV": -1.99, "lower_mark_eV": -3.1, "upper_mark_eV": -0.7}, "Se 4p": {"electrons_per_atom": 4.9, "centre_eV": -2.05, "lower_mark_eV": -4.1, "upper_mark_eV": -0.8}}, "shares_within_0.3_eV_of_the_valence_band_top_percent": {"Se 4p": 58, "Ce 4f": 19, "N 2p": 19, "Cd 4d": 1, "Ce 5d": 1, "the rest": 2}, "shares_within_0.3_eV_of_the_conduction_band_bottom_percent": {"Ce 4f": 97, "Ce 5d": 1, "Se 4p": 1, "the rest": 1}, "shares_of_the_highest_filled_state_percent": {"Se 4p": 59, "Ce 4f": 19, "N 2p": 19, "Cd 4d": 1, "the rest": 2}, "shares_of_the_lowest_empty_state_percent": {"Ce 4f": 92, "Ce 5d": 3, "Se 4p": 1, "the rest": 4}}, "structure": {"origin_choice": 2, "cell": {"a": 3.954, "c": 18.704}, "sites": [["Ce", "4d", 0.25, 0.25, 0.0606], ["Cd", "2a", 0.75, 0.25, 0.75], ["N", "4c", 0.75, 0.25, 0.5009], ["Se", "4d", 0.25, 0.25, 0.3453]], "relaxed_in": "r²SCAN", "starting_structure": "a calculated one, made by putting other elements into a structure from the Materials Project or the Crystallography Open Database and relaxing it with the learned potential PET-OMat"}, "ground_state": {"method": "r²SCAN", "program": "our DFT code", "energy_above_hull_meV_per_atom": 18, "magnetic_order": "none"}, "notes_on_the_results": {"notes": ["The remaining notes are on the crystal's structure and ground state.", "At its size, the gap in r²SCAN is typically 20 to 40% too narrow, by our tests, and can be under half the real one."]}, "run_times": {"this_property": ["Our DFT code, r²SCAN single point with density of states (14 atoms, 147 k-points, 588-point k-mesh for the density of states): 22 s on 16 vCPUs (Intel Xeon)."]}}